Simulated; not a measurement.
{"formula": "CdCl2·2H2O", "space_group": "C2/m", "property": "relaxed structure and formation energy", "method": {"name": "r²SCAN+rVV10", "program": "dft", "known_error": "On molecular and organic crystals with hydrogen in our tests, none with a Hubbard U, it put 14 formation energies 0.1 eV per atom below their measured enthalpies, and made volumes 5% too small, on average. Its competing phases and elements may have used any of our builds. Put on one zero, their energies agreed within 0.13 meV per atom in nine of ten, but about one magnetic run in fifty ended in another state."}, "notes": ["A learned potential took the relaxation's first steps, and DFT finished it. No distortion of lower symmetry was looked for, except any that an order of spins or orbitals brings, so the crystal may be unstable against one.", "The hull is built from a list of measured and predicted phases of these elements, in the same method. Most of those were relaxed by a learned potential and then loosely by DFT, which in a few left the potential's cell as it was.", "The formation energy leaves out zero-point energy, which matters with so much hydrogen.", "The formation energy is relative to hcp Cd, O₂ molecules, H₂ molecules and Cl₂ molecules.", "Our list of phases has no other structure of this formula, so none was compared.", "The gap in r²SCAN+rVV10 is typically 20 to 30% too narrow, by our tests."], "values": {"formation_energy_eV_per_atom": -1.18, "energy_above_hull_meV_per_atom": 8, "cohesive_energy_eV_per_atom": 3.29, "band_gap_eV": 4.37, "gap_is_direct": false, "least_direct_gap_eV": 4.42, "density_g_per_cm3": 2.98, "volume_Å3_per_atom": 13.57, "magnetic_order": "none", "dimensions_of_bonding": 1, "is_polar": false, "nearest_neighbours_Å": {"O–H": 0.97, "H–Cl": 2.24, "Cd–O": 2.27}, "neighbours": {"Cd": "2 O at 2.27 Å (180° apart) and 4 Cl (2 at 2.60 and 2 at 2.63 Å) [CdO₂Cl₄ octahedron]", "O": "2 H at 0.97 Å (107° apart) and 1 Cd at 2.27 Å", "H": "1 O at 0.97 Å, facing 1 Cl at 2.24 Å (O–H···Cl 168°)", "Cl": "2 H at 2.24 Å (bonded to other atoms) and 2 Cd at 2.60 and 2.63 Å (Cd–Cl–Cd 92°)"}, "shortest_distances_of_other_pairs_Å": {"Cd–Cd": 3.76}, "lowest_mixture_of_other_formulas": [{"formula": "H2O", "space_group": "R-3", "share_of_atoms": 0.667, "formation_energy_eV_per_atom": -1.067, "structure_is_from": "the Materials Project"}, {"formula": "CdCl2", "space_group": "R-3m", "share_of_atoms": 0.333, "formation_energy_eV_per_atom": -1.429, "structure_is_from": "the Materials Project"}], "energy_above_that_mixture_meV_per_atom": 8}, "structure": {"cell": {"a": 7.264, "b": 9.011, "c": 3.762, "beta": 97.33}, "sites": [["Cd", "2a", 0, 0, 0], ["O", "4g", 0, 0.2523, 0], ["H", "8j", 0.0805, 0.3165, 0.159], ["Cl", "4i", 0.2526, 0, 0.5566]], "relaxed_in": "r²SCAN+rVV10", "before_relaxation": {"source": "a calculated one from the Open Quantum Materials Database", "space_group": "C2/m", "cell": {"a": 7.304, "b": 8.857, "c": 3.745, "beta": 96.89}, "sites": [["Cd", "2a", 0, 0, 0], ["O", "4g", 0, 0.2583, 0], ["H", "8j", 0.0829, 0.3241, 0.1576], ["Cl", "4i", 0.2544, 0, 0.5591]]}}, "notes_on_the_results": {"notes": ["Through its 2 O and 4 Cl, Cd shares edges with 2 Cd.", "The strongest bonds, judged by their lengths, form chains, and the shortest contact between those is H–Cl at 2.24 Å. Between atoms other than H it is O–Cl at 3.20 Å.", "No moments survive from a start with parallel spins.", "The band gap is indirect, from the zone-boundary point k = (0, 0, 0.5) to Γ. The least direct gap lies at Γ. Here k is in the reciprocal axes of the conventional cell."]}, "run_times": {"relaxation_and_ground_state": ["The learned potential PET-MAD, first guess at the structure, which DFT may not use (9 atoms): 13 s on 4 vCPUs (AMD EPYC).", "r²SCAN+rVV10 single point (9 atoms, 72 k-points, spin-polarised): 10 s on 4 vCPUs (Intel Xeon).", "r²SCAN+rVV10 relaxation (9 atoms, 72 k-points, 8 steps): 28 s on 4 vCPUs (Intel Xeon).", "r²SCAN+rVV10 relaxation (9 atoms, 336 k-points, 2 steps): 12 s on 16 vCPUs (Intel Xeon).", "r²SCAN+rVV10 single point with band energies (9 atoms, 80 k-points, bands at 159 k-points): 7 s on 16 vCPUs (Intel Xeon).", "r²SCAN+rVV10 single point with band energies (9 atoms, 80 k-points, bands at 10 k-points): 11 s on 4 vCPUs (Intel Xeon).", "Together these used 9.2 vCPU-minutes."]}}